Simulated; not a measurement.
{"formula": "LaRhF6", "space_group": "Fm-3m", "property": "refractive index and optical absorption", "method": {"name": "r²SCAN by independent particles, moved to HSE06's gap, without excitons, local fields, phonons or spin–orbit coupling", "program": "dft", "known_error": "In our tests on 54 crystals with direct gaps over 1.2 eV, it missed the refractive index measured below the gap by 3% on average, while Abbe numbers were about a quarter too high, and absorption near the edge was often only half the measured."}, "notes": ["r²SCAN misplaces the f levels of La, so the transitions from or to them are unreliable.", "If this gap lies between the filled and the empty d levels of Rh, excitations within that shell can absorb light far below it.", "The onsets share the error of HSE06's gap. In our tests on 13 compounds of Ru, Rh or Os without moments, to which it gave under 2.3 eV, HSE06's gap was always wider than the measured one, by 0.35 eV on average.", "The remaining notes are on the crystal's structure and ground state.", "In our tests on compounds of Rh, Ir, Pd, Pt or Au with oxygen or a halogen, the gap in r²SCAN was typically 30 to 50% narrower than HSE06's, which may itself be too wide."], "caution": "Some of these results are doubtful; see the notes after them.", "structure": {"cell": {"a": 8.586}, "sites": [["La", "4a", 0, 0, 0], ["Rh", "4b", 0.5, 0.5, 0.5], ["F", "24e", 0.2702, 0, 0]], "relaxed_in": "r²SCAN", "starting_structure": "a calculated one from the Alexandria database"}, "values": {"refractive_index_at_long_wavelengths": 1.49, "electronic_permittivity": 2.23, "refractive_index_at_589_nm": 1.51, "abbe_number": 52, "onset_of_direct_absorption_at_1_per_μm_eV": 6.5, "onset_above_band_gap_eV": 2.12, "onset_of_direct_absorption_at_10_per_μm_eV": 6.54, "direct_absorption_at_589_nm_per_μm": 0, "efficiency_of_an_ideal_solar_cell_0.5_μm_thick_by_direct_absorption_percent": 0.0}, "ground_state": {"method": "r²SCAN", "program": "dft", "energy_above_hull_meV_per_atom": 105, "magnetic_order": "none"}, "notes_on_the_results": {"notes": ["Every transition is moved up by 1.89 eV, which makes the least direct gap 4.40 eV, as in HSE06. That is also its band gap, to within 0.02 eV.", "The transition across r²SCAN's least direct gap, at X, is forbidden or nearly so: its Kane energy 2|p|²/m is under 0.01 eV. No transition at that point up to 3.0 eV higher has a mean Kane energy of 1 eV.", "Direct absorption that is under 1 per μm, but can still matter in a thick piece, begins at the least direct gap of 4.40 eV.", "Up to 11 eV, the mean ε₂, smoothed by 0.1 eV, has peaks of 0.52 at 6.7 eV, 4.8 at 8.3 eV and 3.9 at 9.1 eV.", "Spin–orbit coupling, which is left out, narrows the band gap by 0.10 eV, and may move the onsets by as much."]}, "run_times": {"this_property": ["HSE06 single point (8 atoms, 4×4×4 k-mesh): 9 s on 16 vCPUs (AMD EPYC).", "r²SCAN single point with independent-particle optics (8 atoms, 5×5×5 k-mesh, 84 bands, k·p interpolation between the k-points): 22 s on 4 vCPUs (AMD EPYC).", "r²SCAN single point with independent-particle optics (8 atoms, 5×5×5 k-mesh, 1 k-point for the optics, 33 empty bands): 7 s on 4 vCPUs (AMD EPYC).", "Together these used 4.3 vCPU-minutes."]}}